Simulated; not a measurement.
{"subject": "Diffusion of one Ir adatom at a close-packed step of Ta(110)", "series": ["Adatoms at a close-packed step of Ta(110), in which the adatom changes", "Ir adatoms at a close-packed step of metals' bcc (110) faces, in which the substrate's metal changes"], "substrate": "The cell has Ta₈₀ and one adatom, in 11.37 × 12.28 Å at 90°, and is 25.1 Å high. It was cut from the bcc crystal (a = 3.281 Å in PBEsol), with close-packed rows along x, and its lowest 40 atoms are held. The slab is the vicinal (5 4 1) face, whose straight steps have no kinks and lie only four or five rows apart. The clean slab was relaxed in each semilocal method, also from one random shake, which found nothing lower by over 0.02 eV. No other reconstruction was tried, whatever the real face does.", "method": {"PBEsol": "Plane-wave PAW in the DFT code, with a cutoff of 420 eV (the middle of a smooth one), 3 × 3 k-points centred on Γ, Gaussian smearing of 0.15 eV extrapolated to zero, and a dipole correction. Sites and saddles were run without spin, unless a test of each found a lower magnetic state. Each site and saddle is converged to 0.03 eV/Å on DFT's own forces, and each saddle's DFT curvature along its path is negative or nearly zero, unless a doubt says otherwise. Forces had an SCF tolerance of 1e-6 eV an atom, which is looser than the default. Each energy had the default, and the program's search for lower electronic states. In a magnetic slab that search keeps the order of the slab's moments.", "r²SCAN+rVV10": "Converged in the same way at its own lattice constant (+0.4%), with a cutoff of 570 eV. Its points began at PBEsol's, and it had no search of its own for other sites or paths.", "RPBE": "Converged in the same way at its own lattice constant (+1.8%), with a cutoff of 420 eV. Its points began at PBEsol's, and it had no search of its own for other sites or paths.", "search": "The learned potential PET-MAD-S v1.6.0 and then PET-OMAD-S v1.0.0, corrected to this case's 32 PBEsol points, proposed the structures. From 26 unlike places it found 4 sites and traced 5 paths between sites, and 2 exchanges with one surface atom, of which DFT followed the lowest if it came within about 0.6 eV of the hops. Every energy here is DFT's, but which sites a saddle joins, and the stability of each point in other directions, rest on that corrected potential.", "left_out": "The energies have no zero-point or thermal part, and no spin–orbit coupling. The cell is neutral, and the surface has no defects but those named."}, "known_errors": ["Against 5 measured barriers along steps, r²SCAN+rVV10's median error is 35% (0.27 eV), and against 10 measured Ehrlich–Schwoebel barriers it is 0.15 eV (120% of their mean size), with 0.68 eV the worst. PBEsol's are 39% and 136%, and RPBE's 30% and 98%. Always guessing the median measured value would err by 18% and 0.05 eV (44%), so both miss our marks. It was noticed afterwards that one measured descent probably counts from a trap at the step's brink. Counted so, r²SCAN+rVV10's median error falls to 0.10 eV (85%), which still misses. Real steps have kinks, at which descent can be easier. On flat faces, mostly of metals, r²SCAN+rVV10's barriers have a median error of 26% against 87 measurements, which misses our mark of 20%.", "Against 26 measured adsorption energies of metal atoms, nearly all on metals, r²SCAN+rVV10's median error is 26% (0.53 eV; always guessing the measured median gives 15%), and it binds too strongly in 21. That misses our mark of 10%.", "A harder search from other starts, begun on another potential, was made for 7 random cases of this sort (1 slower one had not ended, and may do worse). It changed none of 27 barriers by over 0.03 eV, and 1 more had a value in only one of the searches. Rearranged structures are only met by chance, and it met one over 0.1 eV below the usual search's lowest in none of those cases.", "In 4 random cases at steps, one more layer with a finer k-mesh and more vacuum changed barriers by a mean of 0.02 eV (4% of their mean size) and at most 0.05 eV, and adsorption energies by a mean of 0.01 eV (1% or less of their mean size) and at most 0.01 eV. It changed one case's Ehrlich–Schwoebel barriers by more, from +0.09 to -0.06 eV by a hop, and from -0.07 to -0.16 by exchange. Wider terraces weren't tried. "], "meanings": "An adsorption energy is from the clean slab and the free atom, and is negative where the atom binds. The terrace's hop runs along the step, between the first and second rows behind the edge's own. A barrier for descending counts from the lowest site at the brink, or from the terrace's if the brink has none. An Ehrlich–Schwoebel barrier is the descent's saddle less that of the terrace's hop. In an exchange the adatom takes the place of an atom of the edge, and pushes it out to the step's foot. Exchange on the terrace and along the foot isn't covered, though on some (100) faces it is the terrace's easier move.", "doubts": ["Some of these results are doubtful; see the notes after them."], "energies_eV": {"barrier for hopping on the terrace": {"PBEsol": 0.776, "r²SCAN+rVV10": 0.79, "RPBE": 0.738}, "barrier for hopping along the step's foot": {"PBEsol": 0.704, "r²SCAN+rVV10": 0.693, "RPBE": 0.643}, "barrier for descending by a hop": {"PBEsol": 1.803, "r²SCAN+rVV10": 1.86, "RPBE": 1.603}, "Ehrlich–Schwoebel barrier, by a hop": {"RPBE": 0.913}, "barrier for descending by exchange": {"PBEsol": 0.722, "r²SCAN+rVV10": 0.754, "RPBE": 0.871}, "Ehrlich–Schwoebel barrier, by exchange": {"PBEsol": 0.0, "RPBE": 0.181}, "adsorption energy at the step's foot": {"PBEsol": -9.522, "r²SCAN+rVV10": -8.968, "RPBE": -7.973}}, "agreement_between_methods": ["The barrier for hopping along the step's foot spans 0.061 eV among these 3 methods, or 9% of their mean size.", "The adsorption energy at the step's foot spans 1.549 eV among these 3 methods, or 18% of their mean size.", "Of descent by a hop and descent by exchange, descent by exchange is lower in PBEsol, r²SCAN+rVV10 and RPBE."], "rates_per_second": {"about": "At 25, 100, 250 and 400 °C, for crossing one copy of that saddle from the site that its barrier counts from, by transition-state theory with no tunnelling or recrossing. Every method takes PBEsol's prefactors, which treat the adatom alone, on a held slab, as a quantum harmonic oscillator. The prefactors haven't been checked against measurements, and an error of 0.1 eV in a barrier changes a rate 49-fold at 25 °C and 5.6-fold at 400 °C.", "hopping on the terrace": {"prefactor": "1.2e12, 1.2e12, 1.2e12, 1.2e12 (from vibrations of 1.2, 3.4 and 5.0 THz at the site, and 3.4 and 5.2 THz across the saddle)", "PBEsol": "9.3e-2, 4.0e1, 4.1e4, 1.9e6", "r²SCAN+rVV10": "5.4e-2, 2.6e1, 3.0e4, 1.5e6", "RPBE": "4.1e-1, 1.3e2, 9.5e4, 3.6e6", "fastest_over_slowest": "7.6, 5, 3.2, 2.5"}, "hopping along the step's foot": {"prefactor": "1.5e12, 1.5e12, 1.5e12, 1.5e12 (from vibrations of 1.8, 2.3 and 4.7 THz at the site, and 2.6 and 4.8 THz across the saddle)", "PBEsol": "1.9e0, 4.8e2, 2.5e5, 8.2e6", "r²SCAN+rVV10": "3.0e0, 6.7e2, 3.2e5, 9.9e6", "RPBE": "2.1e1, 3.2e3, 9.8e5, 2.3e7", "fastest_over_slowest": "11, 6.7, 3.9, 2.9"}, "descending by a hop": {"prefactor": "1.3e12, 1.3e12, 1.3e12, 1.3e12 (from vibrations of 1.3, 3.3 and 5.0 THz at the site, and 3.2 and 5.1 THz across the saddle)", "PBEsol": "4.4e-19, 5.9e-13, 5.7e-6, 4.2e-2", "r²SCAN+rVV10": "4.8e-20, 1.0e-13, 1.6e-6, 1.6e-2", "RPBE": "1.1e-15, 3.0e-10, 4.8e-4, 1.3e0", "fastest_over_slowest": "2.2e4, 3.0e3, 3.0e2, 84"}, "descending by exchange": {"prefactor": "1.2e12, 1.2e12, 1.2e12, 1.2e12 (assumed to be that for hopping on the terrace, so these rates may be tenfold off or more)", "PBEsol": "7.6e-1, 2.2e2, 1.4e5, 4.8e6", "r²SCAN+rVV10": "2.2e-1, 8.0e1, 6.7e4, 2.8e6", "RPBE": "2.3e-3, 2.1e0, 5.0e3, 3.7e5", "fastest_over_slowest": "3.3e2, 1.0e2, 27, 13"}}, "sites_and_saddles_in_PBEsol": {"terrace site": {"nearest_neighbours_A": "1 Ta at 2.45, 1 Ta at 2.46, 1 Ta at 2.76, 1 Ta at 2.83", "distance_beyond_the_edge's_row_A": -3.9, "height_over_the_edge's_row_A": 1.83, "most_displaced_atom_of_the_slab": "Ta, by 0.16 Å", "adatom's_Bader_charge_e": -1.11, "adatom's_Hirshfeld_moment_muB": 0.0, "change_in_the_work_function_eV": -0.11, "atoms_around_the_adatom_A": "Ir 0.00 0.00 0.00; Ta -0.96 -1.73 -1.45; Ta 1.04 1.04 -1.97; Ta -1.81 0.97 -1.85; Ta 1.86 -1.60 -1.39; Ta 0.04 -0.74 -3.91"}, "saddle on the terrace": {"energy_over_the_terrace_site_eV": 0.776, "nearest_neighbours_A": "1 Ta at 2.40, 1 Ta at 2.41", "distance_beyond_the_edge's_row_A": -3.86, "height_over_the_edge's_row_A": 1.89, "most_displaced_atom_of_the_slab": "Ta, by 0.29 Å", "adatom's_Bader_charge_e": -1.05, "adatom's_Hirshfeld_moment_muB": 0.0, "change_in_the_work_function_eV": -0.09, "adatom's_rough_share_of_the_motion_along_the_path": 0.87, "atoms_around_the_adatom_A": "Ir 0.00 0.00 0.00; Ta 0.54 -1.76 -1.54; Ta -0.55 1.12 -2.06; Ta 2.24 0.94 -1.88; Ta -2.27 -1.53 -1.41; Ta 3.34 -1.66 -1.51; Ta -3.38 1.05 -2.01"}, "site at the brink": {"energy_over_the_terrace_site_eV": 0.054, "nearest_neighbours_A": "1 Ta at 2.43, 1 Ta at 2.47, 1 Ta at 2.68", "distance_beyond_the_edge's_row_A": -1.06, "height_over_the_edge's_row_A": 1.76, "most_displaced_atom_of_the_slab": "Ta, by 0.19 Å", "adatom's_Bader_charge_e": -1.1, "adatom's_Hirshfeld_moment_muB": 0.0, "change_in_the_work_function_eV": -0.02, "atoms_around_the_adatom_A": "Ir 0.00 0.00 0.00; Ta -1.03 -1.56 -1.55; Ta 0.84 1.22 -1.97; Ta 1.84 -1.33 -1.41; Ta -1.99 1.10 -1.86; Ta -0.11 -0.60 -3.91"}, "saddle of the descent by a hop": {"energy_over_the_terrace_site_eV": 1.857, "nearest_neighbours_A": "1 Ta at 2.38, 1 Ta at 2.39", "distance_beyond_the_edge's_row_A": 0.93, "height_over_the_edge's_row_A": 1.61, "most_displaced_atom_of_the_slab": "Ta, by 0.10 Å", "adatom's_Bader_charge_e": -0.88, "adatom's_Hirshfeld_moment_muB": 0.0, "change_in_the_work_function_eV": 0.09, "adatom's_rough_share_of_the_motion_along_the_path": 0.9, "atoms_around_the_adatom_A": "Ir 0.00 0.00 0.00; Ta 1.48 0.62 -1.75; Ta -1.54 0.60 -1.72; Ta 0.34 -1.29 -3.48; Ta 0.36 3.18 -2.12; Ta -0.51 1.40 -4.07"}, "saddle of the descent by exchange": {"energy_over_the_terrace_site_eV": 0.776, "nearest_neighbours_A": "1 Ta at 2.40, 1 Ta at 2.50, 1 Ta at 2.65, 1 Ta at 2.77", "distance_beyond_the_edge's_row_A": -0.74, "height_over_the_edge's_row_A": 0.73, "most_displaced_atom_of_the_slab": "Ta, by 1.56 Å, with its neighbours 1 Ir at 2.40, 1 Ta at 2.60, 1 Ta at 2.62, 1 Ta at 2.87 Å", "adatom's_Bader_charge_e": -1.4, "adatom's_Hirshfeld_moment_muB": 0.0, "change_in_the_work_function_eV": 0.07, "adatom's_rough_share_of_the_motion_along_the_path": 0.63, "atoms_around_the_adatom_A": "Ir 0.00 0.00 0.00; Ta 0.20 -2.36 -0.37; Ta -1.30 1.86 -1.04; Ta 1.74 1.77 -0.93; Ta 0.64 -0.13 -2.69; Ta 2.71 -0.98 -0.55; Ta -2.83 -0.79 -0.65; Ta -2.18 -0.02 -3.01; Ta -1.31 -2.76 -2.45; Ta 1.69 -2.82 -2.48"}, "site at the step's foot": {"nearest_neighbours_A": "1 Ta at 2.42, 2 Ta at 2.65, 1 Ta at 2.81", "distance_beyond_the_edge's_row_A": 2.51, "height_over_the_edge's_row_A": -0.31, "most_displaced_atom_of_the_slab": "Ta, by 0.19 Å", "adatom's_Bader_charge_e": -1.27, "adatom's_Hirshfeld_moment_muB": 0.0, "change_in_the_work_function_eV": 0.07, "atoms_around_the_adatom_A": "Ir 0.00 0.00 0.00; Ta 0.95 0.70 -2.11; Ta -0.88 2.50 -0.08; Ta -0.96 -2.00 -1.45; Ta -1.96 0.66 -1.90; Ta 1.90 2.39 -0.17; Ta 1.87 -1.94 -1.45; Ta -0.04 -1.08 -4.01; Ta -0.03 3.32 -2.53"}, "saddle along the step's foot": {"energy_over_the_terrace_site_eV": -0.003, "nearest_neighbours_A": "1 Ta at 2.39, 1 Ta at 2.58, 1 Ta at 2.60", "distance_beyond_the_edge's_row_A": 2.54, "height_over_the_edge's_row_A": -0.27, "most_displaced_atom_of_the_slab": "Ta, by 0.26 Å", "adatom's_Bader_charge_e": -1.22, "adatom's_Hirshfeld_moment_muB": 0.0, "change_in_the_work_function_eV": 0.08, "adatom's_rough_share_of_the_motion_along_the_path": 0.9, "atoms_around_the_adatom_A": "Ir 0.00 0.00 0.00; Ta -0.40 0.76 -2.23; Ta 0.67 2.49 -0.15; Ta 0.67 -2.00 -1.52; Ta 2.45 0.65 -1.92; Ta -2.14 -1.94 -1.48; Ta -2.15 2.56 -0.18; Ta -3.23 0.69 -1.99"}}, "clean_surface": {"work_function_eV": {"PBEsol": 4.48, "r²SCAN+rVV10": 4.53, "RPBE": 4.24}, "largest_Hirshfeld_moment_of_an_atom_muB": {"PBEsol": 0.0, "r²SCAN+rVV10": 0.38, "RPBE": 0.0}}, "free_atom": {"moment_muB": {"PBEsol": 3.0, "r²SCAN+rVV10": 3.0, "RPBE": 3.0}}, "notes_on_the_results": {"doubts": ["For the terrace site, saddle on the terrace and saddle of the descent by a hop, the program warned in r²SCAN+rVV10 that it couldn't confirm the electronic state as the lowest.", "The clean slab is magnetic in r²SCAN+rVV10 (up to 0.38 μB on an atom), but not in PBEsol and RPBE. That magnetism may be an error of the functional, which its values then carry."]}, "run_times": ["r²SCAN+rVV10 relaxation of a bulk metal in the DFT code (1 atoms): 12 s on 8 vCPUs (AMD EPYC).", "r²SCAN+rVV10 relaxation of a clean slab (80 atoms): 391 s on one H100.", "PBEsol relaxation of a bulk metal in the DFT code (1 atoms): 8 s on 8 vCPUs (AMD EPYC).", "PBEsol relaxation of a clean slab, 2 runs (80 atoms): 20 to 40 s each on one H100.", "search for sites and paths on the learned potential PET-MAD-S v1.6.0 (81 atoms): 417 s on 8 vCPUs (AMD EPYC).", "PBEsol single points that steer the search in the DFT code, 5 runs (81 atoms): 22 to 27 s each on one H100.", "search for sites and paths on the learned potential PET-OMAD-S v1.0.0, corrected to the DFT points so far, 4 runs (81 atoms): 138 to 465 s each on 8 vCPUs (AMD EPYC).", "PBEsol points that settle a minimum, and its search for lower states, in the DFT code, 3 runs (81 atoms): 46 to 53 s each on one H100.", "PBEsol points that settle a saddle, and its search for lower states, in the DFT code, 4 runs (81 atoms): 54 to 77 s each on one H100.", "PBEsol single point of a clean slab, with the search for lower states, in the DFT code (80 atoms): 34 s on one H100.", "PBEsol states of a free atom in the DFT code (1 atoms): 30 s on 8 vCPUs (AMD EPYC).", "PBEsol single points for the adatom's vibrations in the DFT code, 6 runs (81 atoms): 28 to 48 s each on one H100.", "r²SCAN+rVV10 single point of a clean slab, with the search for lower states, in the DFT code (80 atoms): 231 s on one H100.", "r²SCAN+rVV10 states of a free atom in the DFT code (1 atoms): 242 s on 8 vCPUs (AMD EPYC).", "r²SCAN+rVV10 points that settle a minimum, and its search for lower states, in the DFT code, 3 runs (81 atoms): 213 to 338 s each on one H100.", "r²SCAN+rVV10 points that settle a saddle, and its search for lower states, in the DFT code, 4 runs (81 atoms): 238 to 421 s each on one H100.", "RPBE relaxation of a bulk metal in the DFT code (1 atoms): 9 s on 8 vCPUs (AMD EPYC).", "RPBE relaxation of a clean slab, 2 runs (80 atoms): 24 to 44 s each on one H100.", "RPBE single point of a clean slab, with the search for lower states, in the DFT code (80 atoms): 39 s on one H100.", "RPBE states of a free atom in the DFT code (1 atoms): 49 s on 8 vCPUs (AMD EPYC).", "RPBE points that settle a minimum, and its search for lower states, in the DFT code, 3 runs (81 atoms): 54 to 84 s each on one H100.", "RPBE points that settle a saddle, and its search for lower states, in the DFT code, 4 runs (81 atoms): 54 to 77 s each on one H100."]}